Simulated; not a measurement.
{"formula": "Fe2NiAl", "space_group": "Immm", "property": "magnetic ground state among collinear orders", "method": {"name": "r²SCAN", "program": "dft", "known_error": "On metals of V to Ni other than oxides and halides in our tests, it told rightly whether a magnet has a net moment or is an antiferromagnet in 82 of 96, made strong magnets' net moments 14% too large on average, and gave moments to 13 of 22 that have no magnetic order. Its competing phases and elements may have used any of our builds. Put on one zero, their energies agreed within 0.13 meV per atom in nine of ten, but about one magnetic run in fifty ended in another state."}, "notes": ["The moments are spins alone, and a site's is that within a sphere whose radius is about 0.4 of its atom's shortest bond.", "Moments that are too large can reverse the polarisation's sign, as they do in iron.", "r²SCAN puts the magnetic metals Cr, Fe and Co too low in energy beside many of their compounds, so one that has been made can seem unstable, most of all where that element is among its competing phases.", "In our tests r²SCAN made most magnetic metals' net moments too large, a few by over half. A weak moment can be several times too large, and even a large one may not be real."], "caution": "Some of these results are doubtful; see the notes after them.", "values": {"magnetic_order": "ferromagnetic", "kind_of_order_is_decided_in_this_method": true, "net_moment_μB_per_formula_unit": 5.65, "magnetisation_T": 1.39, "site_moments_μB": {"Fe": 2.74, "Ni": 0.56, "Al": -0.09}, "spin_polarisation_at_fermi_level_percent": -38, "list_of_orders": [{"order": "parallel spins", "energy_meV_per_magnetic_atom": 0}, {"order": "spins opposed in none of the Fe–Fe pairs at 2.45 Å, none at 2.97 Å and half at 3.99 Å", "energy_meV_per_magnetic_atom": 24}, {"order": "spins opposed in none of the Fe–Fe pairs at 2.45 Å, none at 2.97 Å and all at 3.99 Å", "energy_meV_per_magnetic_atom": 50}, {"order": "spins opposed in half of the Fe–Fe pairs at 2.45 Å, none at 2.97 Å and none at 3.99 Å", "energy_meV_per_magnetic_atom": 141}, {"order": "spins opposed in all of the Fe–Fe pairs at 2.45 Å, none at 2.97 Å and none at 3.99 Å", "energy_meV_per_magnetic_atom": 359}]}, "measured": ["Measured on Fe2NiAl (inverse Heusler, Hg2CuTi type, F-43m): saturation moment per atom 1.115 μB (SQUID magnetometry)."], "structure": {"cell": {"a": 2.957, "b": 3.917, "c": 8.18}, "sites": [["Fe", "4i", 0, 0, 0.2443], ["Ni", "2b", 0, 0.5, 0.5], ["Al", "2d", 0.5, 0, 0.5]], "relaxed_in": "r²SCAN", "starting_structure": "a calculated one from the Alexandria database"}, "ground_state": {"method": "r²SCAN", "program": "dft", "energy_above_hull_meV_per_atom": 75}, "notes_on_the_results": {"notes": ["By their coarse meshes of k-points, the list's energies can be several meV off.", "The polarisation is averaged over about 0.1 eV, and is negative since it favours the minority spin.", "Another structure of this formula, one from OQMD in space group F-43m, lies 26 meV per atom below the crystal.", "This is the lowest state found from 18 collinear starts. The list's distances and energies, per Fe or Ni atom, are from rougher runs with fewer k-points, on the structure relaxed from parallel spins. With the two compared states relaxed and with the full k-points, the best other state of short period (spins opposed in none of the pairs at 2.45 Å, none at 2.97 Å and all at 3.99 Å) lies 48 meV per Fe or Ni atom higher. An order that turns over less often, as with two layers up and two down, or unevenly, as with one spin in four, lies closer to parallel spins, at +22 meV per Fe or Ni atom with the full k-points, but isn't counted as the best other state. The list leaves out further states, from +153 up."]}}